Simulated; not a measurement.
{"formula": "La8RuIrPt2", "space_group": "P2/m", "property": "plasma frequency and Fermi velocity", "method": {"name": "r²SCAN", "program": "The DFT code and BoltzTraP2 26.3.1", "known_error": "In our tests on 28 metals, its plasma frequencies missed the measured ones by 13% in the median and were mostly too high, most of all in the magnets Fe and FeSn, at 1.7 and 2.6 times the measured."}, "notes": ["BoltzTraP2 interpolated the bands from 1146 irreducible k-points. The sums over the Fermi surface are at 300 K, without spin–orbit coupling. The plasma frequency is Drude's, unscreened. All electrons are taken to have one mean free path λ, which isn't calculated. Correlations that make electrons heavier are left out."], "structure": {"cell": {"a": 6.519, "b": 8.736, "c": 6.977, "beta": 92.38}, "sites": [["La", "2m", 0.3696, 0, 0.2495], ["La", "2n", 0.3718, 0.5, 0.251], ["La", "4o", 0.1331, 0.2464, 0.7741], ["Ru", "1a", 0, 0, 0], ["Ir", "1b", 0, 0.5, 0], ["Pt", "2l", 0.5, 0.25, 0.5]], "relaxed_in": "r²SCAN", "starting_structure": "a calculated one from the Alexandria database"}, "values": {"plasma_frequency_eV": 2.5, "rms_fermi_velocity_1e5_m_per_s": 3.19, "resistivity_times_mean_free_path_1e-16_ohm_m2": 26.7, "lowest_plasma_frequency_eV": 2.09, "highest_plasma_frequency_eV": 3.08, "resistivity_times_mean_free_path_along_best_axis_1e-16_ohm_m2": 17.8, "resistivity_times_mean_free_path_along_worst_axis_1e-16_ohm_m2": 37.3}, "ground_state": {"method": "r²SCAN", "program": "dft", "energy_above_hull_meV_per_atom": 46, "magnetic_order": "none"}, "notes_on_the_results": {"notes": ["The plasma frequency is 3.08 eV at 16° from the normal to the bc plane, 2.23 at 16° from c and 2.09 along b, with a root mean square of 2.50. On their own k-mesh, these sums have 0.78 states per eV and atom at the Fermi level.", "The resistivity times λ is 17.8 × 10⁻¹⁶ Ω m² at 20° from the normal to the bc plane, 33.8 at 20° from c and 37.3 along b, with a harmonic mean of 26.7."]}, "run_times": {"this_property": ["r²SCAN single point with band energies, 8 runs (12 atoms, 108 k-points): from 20 s (bands at 65 k-points) to 57 s (bands at 573 k-points) on 16 vCPUs (AMD EPYC), summing to 5.2 min.", "BoltzTraP2, band interpolation and Boltzmann transport, 4 runs (12 atoms): from 2 s (8 bands, 65 irreducible k-points) to 7 s (9 bands, 1,146 irreducible k-points) on 4 vCPUs (Intel Xeon), summing to 14 s.", "Together these used 84 vCPU-minutes."]}}